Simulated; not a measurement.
{"formula": "Ti8MnCu3", "space_group": "P4/mmm", "property": "orbital make-up of the electronic states", "method": {"name": "r²SCAN, with Löwdin's projections of the states", "program": "our DFT code", "known_error": "In our tests on 61 crystals, our DFT code and VASP agreed within 0.05 eV on a centre and 1 point on a share nine times in ten, but another choice of orbitals often changes a share by 10 to 60% of itself, and typically moves a centre by 0.1 eV, or by 0.3 for an early metal's d and 0.7 for a metal's p."}, "notes": ["Our DFT code projects the states on free atoms' orbitals, made orthogonal by Löwdin's method, and our own script averages over energy, so counts and shares are approximate.", "A shell's centre is the mean energy of the middle 80% of its filled states, over all its element's atoms, and its marks are the means around their 10% and 90% points. Its count includes its share of the bonds, so a formally empty shell has one too.", "Energies are from the Fermi level, and states are counted down to −12 eV, or −17 for Ti 3d. A shell may have gaps between its marks, so its centre is a mean and needn't be a level. Weight in a distant band can pull a mark far out, and the centre too.", "Densities of states are of both spins, and are converged to about 5%, except beside narrow peaks and in dips. Those at the Fermi level are averaged over about 0.1 eV, so beside a steep edge they take in its tail.", "The rest of the states lies in shells that aren't named, such as most elements' outer s, or in no orbital, as between the atoms. Most metals' empty p shells aren't projected on, so their neighbours' counts and shares take in part of that weight.", "The remaining notes are on the crystal's structure and ground state.", "r²SCAN can give a metal moments that are too large, or that the real one lacks, and can choose the wrong order."], "caution": "The crystal's structure or ground state is in some doubt; see the notes after the results.", "values": {"filled_shells": {"Ti 3d": {"electrons_per_atom": 3.0, "centre_eV": -1.38, "lower_mark_eV": -3.5, "upper_mark_eV": -0.4}, "Mn 3d": {"electrons_per_atom": 5.6, "centre_eV": -2.58, "lower_mark_eV": -3.6, "upper_mark_eV": -0.8}, "Cu 3d": {"electrons_per_atom": 9.7, "centre_eV": -3.54, "lower_mark_eV": -4.1, "upper_mark_eV": -2.5}}, "states_at_the_fermi_level_per_eV_per_atom": 0.61, "mean_states_per_eV_per_atom_in_ranges_from_the_fermi_level": {"−1.5 to 0 eV": 1.13, "−0.3 to 0 eV": 0.67, "0 to 0.3 eV": 0.65, "0 to 1.5 eV": 1.25}, "shares_at_the_fermi_level_percent": {"Ti 3d": 62, "Mn 3d": 9, "Cu 3d": 3, "the rest": 26}, "states_at_the_fermi_level_per_eV_per_atom_of_its_element": {"Ti 3d": 0.57, "Mn 3d": 0.64, "Cu 3d": 0.066}}, "structure": {"cell": {"a": 2.909, "c": 21.93}, "sites": [["Ti", "2g", 0, 0, 0.1761], ["Ti", "2g", 0, 0, 0.3341], ["Ti", "2h", 0.5, 0.5, 0.0858], ["Ti", "2h", 0.5, 0.5, 0.4209], ["Mn", "1a", 0, 0, 0], ["Cu", "1b", 0, 0, 0.5], ["Cu", "2h", 0.5, 0.5, 0.2552]], "relaxed_in": "r²SCAN", "starting_structure": "a calculated one, made by putting other elements into a structure from the Materials Project or the Crystallography Open Database and relaxing it with the learned potential PET-OMat"}, "ground_state": {"method": "r²SCAN", "program": "our DFT code", "energy_above_hull_meV_per_atom": 20, "magnetic_order": "ferrimagnetic", "kind_of_order_is_decided_in_this_method": false}, "notes_on_the_results": {"notes": ["Within 1.5 eV of the Fermi level the density of states, per eV and atom and averaged over about 0.1 eV, is highest (1.97) at +1.35 eV. Within 1.5 eV of the Fermi level it is lowest (0.60) at +0.10 eV.", "The remaining notes are on the crystal's structure and ground state.", "The magnetic order is undecided, since the lowest states are too close to rank with confidence."]}, "run_times": {"this_property": ["Our DFT code, r²SCAN single point with density of states (12 atoms, 432 k-points, 1,452-point k-mesh for the density of states, spin-polarised): 57 s on 16 vCPUs (AMD EPYC)."]}}